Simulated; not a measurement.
{"series": "Loss of an alkene from NHiPr in MCl3(NHiPr), in the gas", "what_changes": "the central atom, M", "about": "These values are gathered from the members' own records, and the series may have further members that aren't given here. A pair of members is compared in the methods that have both. The methods disagree on it if two put it in opposite orders, each by more than any stated margin, and it's otherwise too close to tell if one is within that margin. Signs are counted likewise. A percentage is null where the mean size is within the margin. Agreement between methods doesn't show that they're right.", "quantities": [{"quantity": "the reaction's enthalpy at 298 K, in kJ/mol", "methods_and_checks": ["Single points, in Gaussian bases, on PBE0-D3(BJ) structures, with shared vibrational and spin–orbit terms. CCSD(T) is in a triple-zeta basis, with MP2's correction to quadruple zeta. A member may never have been made. The check that follows covers only the members that are marked as within it. On 16 measured enthalpies of reductive elimination (of H2, CH4, SiH4 or a halogen, mostly from groups 13 and 14), ωB97M-V is off by a mean of 11 kJ/mol (3.7%), and passes the marks that were set beforehand."], "members": [{"member": "TiCl3(NHiPr)", "ωB97M-V": 84.6, "PBE0-D3(BJ)": 97.1, "r²SCAN-D4": 88.8, "ωB97M(2)": 93.3, "CCSD(T)": 90.5}, {"member": "ZrCl3(NHiPr)", "ωB97M-V": 77.1, "PBE0-D3(BJ)": 89.2, "r²SCAN-D4": 80.9, "ωB97M(2)": 83.0, "CCSD(T)": 79.9}, {"member": "HfCl3(NHiPr)", "ωB97M-V": 74.1, "PBE0-D3(BJ)": 85.8, "r²SCAN-D4": 77.6, "ωB97M(2)": 80.9, "CCSD(T)": 76.0}, {"member": "SiCl3(NHiPr)", "ωB97M-V": 73.1, "PBE0-D3(BJ)": 83.7, "r²SCAN-D4": 74.2, "ωB97M(2)": 75.9, "CCSD(T)": 71.4}, {"member": "GeCl3(NHiPr)", "ωB97M-V": 71.5, "PBE0-D3(BJ)": 81.8, "r²SCAN-D4": 72.7, "ωB97M(2)": 74.8, "CCSD(T)": 70.9}, {"member": "SnCl3(NHiPr)", "ωB97M-V": 72.4, "PBE0-D3(BJ)": 82.4, "r²SCAN-D4": 73.8, "ωB97M(2)": 75.0, "CCSD(T)": 71.4}], "agreement": {"margin": 4.0, "all methods": {"on_each_member's_sign": {"agree": 6, "disagree": 0}, "on_each_pair's_order": {"agree": 7, "disagree": 0, "too_close_to_tell": 8}}, "PBE0-D3(BJ) against ωB97M-V": {"on_each_member's_sign": {"agree": 6, "disagree": 0}, "on_each_pair's_order": {"agree": 7, "disagree": 0, "too_close_to_tell": 8}, "mean_difference": 11.2, "mean_absolute_difference_as_percent_of_the_mean_size": 14.8, "mean_absolute_difference_in_changes_between_members_as_percent_of_their_mean_size": 23.6}, "r²SCAN-D4 against ωB97M-V": {"on_each_member's_sign": {"agree": 6, "disagree": 0}, "on_each_pair's_order": {"agree": 7, "disagree": 0, "too_close_to_tell": 8}, "mean_difference": 2.53, "mean_absolute_difference_as_percent_of_the_mean_size": 3.4, "mean_absolute_difference_in_changes_between_members_as_percent_of_their_mean_size": 31.5}, "ωB97M(2) against ωB97M-V": {"on_each_member's_sign": {"agree": 6, "disagree": 0}, "on_each_pair's_order": {"agree": 7, "disagree": 0, "too_close_to_tell": 8}, "mean_difference": 5.02, "mean_absolute_difference_as_percent_of_the_mean_size": 6.6, "mean_absolute_difference_in_changes_between_members_as_percent_of_their_mean_size": 56.0}, "CCSD(T) against ωB97M-V": {"on_each_member's_sign": {"agree": 6, "disagree": 0}, "on_each_pair's_order": {"agree": 7, "disagree": 0, "too_close_to_tell": 8}, "mean_difference": 1.22, "mean_absolute_difference_as_percent_of_the_mean_size": 3.1, "mean_absolute_difference_in_changes_between_members_as_percent_of_their_mean_size": 64.4}}}, {"quantity": "the saddle point's enthalpy over the separate reactants at 298 K, in kJ/mol", "methods_and_checks": ["Single points, in Gaussian bases, on PBE0-D3(BJ) structures, with shared vibrational and spin–orbit terms. CCSD(T) is in a triple-zeta basis, with MP2's correction to quadruple zeta. A member may never have been made. The check that follows covers only the members that are marked as within it. A check on 9 measured activation energies (of β-hydride elimination from alkyls of B, Al and Ga, and of the decay of SiH4, Si2H6 and GeH4) missed its marks, as only 5 gave a saddle in PBE0. With ωB97M-V added for such saddles, 9 of the same cases give one, and ωB97M-V is off by a mean of 10 kJ/mol (6.3%), and most on Si2H6, whose saddle lies under its products. Its changes between like molecules are 83% off, and too few are clear for a verdict."], "members": [{"member": "TiCl3(NHiPr)", "ωB97M-V": 267.3, "PBE0-D3(BJ)": 267.1, "r²SCAN-D4": 253.1, "ωB97M(2)": 266.3, "CCSD(T)": 271.9}, {"member": "ZrCl3(NHiPr)", "ωB97M-V": 283.0, "PBE0-D3(BJ)": 278.0, "r²SCAN-D4": 261.6, "ωB97M(2)": 284.3, "CCSD(T)": 286.7}, {"member": "HfCl3(NHiPr)", "ωB97M-V": 292.7, "PBE0-D3(BJ)": 285.5, "r²SCAN-D4": 267.2, "ωB97M(2)": 293.2, "CCSD(T)": 295.1}, {"member": "SiCl3(NHiPr)", "ωB97M-V": 295.0, "PBE0-D3(BJ)": 285.2, "r²SCAN-D4": 266.6, "ωB97M(2)": 299.4, "CCSD(T)": 300.2}, {"member": "GeCl3(NHiPr)", "ωB97M-V": 285.4, "PBE0-D3(BJ)": 274.0, "r²SCAN-D4": 254.1, "ωB97M(2)": 288.3, "CCSD(T)": 288.2}, {"member": "SnCl3(NHiPr)", "ωB97M-V": 302.6, "PBE0-D3(BJ)": 262.2, "r²SCAN-D4": 240.7, "ωB97M(2)": 293.9, "CCSD(T)": 279.3}], "agreement": {"margin": 4.0, "all methods": {"on_each_member's_sign": {"agree": 6, "disagree": 0}, "on_each_pair's_order": {"agree": 7, "disagree": 5, "too_close_to_tell": 3}}, "PBE0-D3(BJ) against ωB97M-V": {"on_each_member's_sign": {"agree": 6, "disagree": 0}, "on_each_pair's_order": {"agree": 8, "disagree": 5, "too_close_to_tell": 2}, "mean_difference": -12.3, "mean_absolute_difference_as_percent_of_the_mean_size": 4.3, "mean_absolute_difference_in_changes_between_members_as_percent_of_their_mean_size": 101.4}, "r²SCAN-D4 against ωB97M-V": {"on_each_member's_sign": {"agree": 6, "disagree": 0}, "on_each_pair's_order": {"agree": 7, "disagree": 5, "too_close_to_tell": 3}, "mean_difference": -30.4, "mean_absolute_difference_as_percent_of_the_mean_size": 10.6, "mean_absolute_difference_in_changes_between_members_as_percent_of_their_mean_size": 123.3}, "ωB97M(2) against ωB97M-V": {"on_each_member's_sign": {"agree": 6, "disagree": 0}, "on_each_pair's_order": {"agree": 11, "disagree": 1, "too_close_to_tell": 3}, "mean_difference": -0.1, "mean_absolute_difference_as_percent_of_the_mean_size": 1.1, "mean_absolute_difference_in_changes_between_members_as_percent_of_their_mean_size": 35.5}, "CCSD(T) against ωB97M-V": {"on_each_member's_sign": {"agree": 6, "disagree": 0}, "on_each_pair's_order": {"agree": 9, "disagree": 4, "too_close_to_tell": 2}, "mean_difference": -0.767, "mean_absolute_difference_as_percent_of_the_mean_size": 2.4, "mean_absolute_difference_in_changes_between_members_as_percent_of_their_mean_size": 68.2}}}]}